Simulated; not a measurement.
{"formula": "BaTe", "space_group": "P6_3/mmc", "property": "point defect", "of": {"defect": "I on Te's site"}, "method": {"name": "HSE06 supercell at one k-point, with the atoms held where r²SCAN+rVV10 left them after a search in PBEsol, and corrected for its size", "program": "VASP 6.6.1, with our DFT code for the band gap and the permittivities, and pydefect 0.10.1 for the correction"}, "notes": ["Charges from +1 to −1 were calculated, in a supercell of 48 atoms whose images lie 9.6 Å apart. There, at one mean-value k-point, away from Γ, VASP relaxed eleven defect structures with PBEsol, and then, with r²SCAN+rVV10, the best at each charge that the defect held. A relaxation stops, often at its first step in the second functional, once it is predicted to gain under 4 meV more in the first or 8 meV in the second, and that gain is counted. One that runs out of steps may have up to 50 meV left. The size correction (after Kumagai and Oba) uses a static permittivity of 9.3 to 13.2 by axis.", "Only the nearest neighbours are listed, so longer bonds may be left out.", "A shallow level's depth isn't the hybrid's own, since the model takes its mass and permittivity from the study in r²SCAN.", "The remaining notes are on the crystal's structure and ground state.", "The gap in r²SCAN+rVV10 is typically 20 to 30% too narrow, by our tests."], "structure": {"cell": {"a": 4.803, "c": 8.586}, "sites": [["Ba", "2c", "1/3", "2/3", 0.25], ["Te", "2a", 0, 0, 0]], "relaxed_in": "r²SCAN+rVV10", "starting_structure": "a calculated one from the Alexandria database"}, "values": {"host_band_gap_eV": 2.01, "stable_charges": [1, 0], "transition_levels": [{"charges": "+1/0", "above_valence_band_eV": 1.95, "below_conduction_band_eV": 0.06, "kind": "shallow donor"}]}, "ground_state": {"method": "r²SCAN+rVV10", "program": "our DFT code", "energy_above_hull_meV_per_atom": 79, "magnetic_order": "none"}, "notes_on_the_results": {"notes": ["VASP then ran HSE06 on three of the defect's structures and on the perfect cell, with the atoms held. Those are the states that were stable in r²SCAN or might become so, and the hybrid hasn't tested any other charge. The valence-band top is the perfect cell's highest level, moved by r²SCAN's step from its k-point to the true top, and the gap of 2.0 eV is HSE06's by our DFT code. These values leave out spin–orbit coupling, which narrows the ground state's gap by 0.09 eV.", "As the Fermi level rises through the gap, the defect's charge goes from +1 to 0. (+1/0) is shallow: no deeper state of its electron was found, and a hydrogen-like model with a calculated band mass of 0.48 free-electron masses binds it by roughly 0.06 eV. No negative state was found to be stable in the gap (though the crossing (+1/−1) lies only 0.09 eV inside the conduction band).", "Counting from the valence-band top, the study from r²SCAN+rVV10's energies, in the same gap, has (+1/0) at 1.87 eV.", "At a charge of +1, it has 6 Ba at 3.63 Å and 2 Te at 4.22 Å, where Te had 6 Ba at 3.51 Å and 2 Te at 4.29 Å.", "The remaining notes are on the crystal's structure and ground state.", "The crystal lies 79 meV per atom above another structure of this formula, a measured one (COD 9008602) in space group Fm-3m."], "on_the_method": {"known_error": "Twenty donors' levels were 0.13 eV from measured ones on average, but the eight deeper than 0.1 eV were 0.3 off and the worst 1.2."}}, "run_times": {"this_property": ["Our DFT code, r²SCAN single point, 2 runs (4 atoms): 4 s (75 k-points) and 5 s (320 k-points) on 4 vCPUs (AMD EPYC).", "Our DFT code, r²SCAN single point with band energies, 3 runs (4 atoms): from 5 s (75 k-points, bands at 19 k-points) to 7 s (144 k-points, bands at 4 k-points) on 4 vCPUs, summing to 19 s.", "Our DFT code, HSE06 single point with band energies (4 atoms, 75 k-points, bands at 1 k-point): 20 s on 16 vCPUs (Intel Xeon).", "Our DFT code, r²SCAN DFPT Γ-point phonons, permittivity and Born charges with their ground state (4 atoms, 144 k-points, 405-point k-mesh for the density and further k-points of its own for the field's response): 99 s on 4 vCPUs (Intel Xeon).", "pydefect, finite-size charge corrections, 13 runs: 2 to 3 s each on 4 vCPUs, summing to 28 s.", "Its runs, timed or not, include those on the perfect crystal, and the semilocal search for the defect's structures."]}}